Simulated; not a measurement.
{"material": "In₀.₂₅Al₀.₆₂₅Ga₀.₁₂₅N/GaN on ZnO(0001)", "family": "junctions of wurtzite nitrides and oxides", "design": {"substrate": "ZnO", "face": "0001", "first": "In0.25Al0.625Ga0.125N", "second": "GaN"}, "junction": "In₀.₂₅Al₀.₆₂₅Ga₀.₁₂₅N/GaN on ZnO(0001)", "substrate": "ZnO", "face": "0001", "method": "VASP 6.6.1, with our DFT code for larger cells. Each layer is strained to the substrate's lattice and relaxed in r²SCAN+rVV10. Its band edges are HSE06's, plus the shift that spin–orbit coupling gives the valence edge in r²SCAN. A superlattice of the two, relaxed in r²SCAN, lines them up. An alloy's conduction edge is the centre of its lowest unfolded valley. For the first layer, our DFT code then relaxed the small cell and several random ones of 256 atoms in r²SCAN+rVV10, under the same strain, and calculated their levels in HSE06. The random cells' mean edges take the place of the small cell's. They are lined up with that cell by the mean potential at their atoms. The two programs' energies are matched at the small cell's highest filled and lowest empty levels, and our DFT code's unfolded weights are scaled to match VASP's in the small cell. The superlattice, the spin–orbit shift and the structures that are shown are the small cell's.", "check_against_measurements": {"summary": "Against ten measured wurtzite junctions, all with GaN or ZnO as one side, changes in the barrier for holes were worse than predicting none. That comes from ScAlN on GaN, which missed a second-hand value (Jin et al., 2020, as quoted by Lonergan et al., 2026) by 0.79 eV. Our DFT code gives the same barrier within 0.01, and the cause is unchecked. Scandium was left out of these rules after that was seen. The other nine missed by 0.07 on average, where their measured barriers average only 0.11 and none is over 0.25, so they miss the bar too. Of four barriers for electrons, two came out at about half the measured value, and one at over twice it. Larger barriers are unchecked, and the gaps weren't scored.", "properties": {"barrier for electrons": {"bar": "missed, with only four measured junctions against the six needed, which were 0.18 eV off on barriers that average 0.33", "least_change_taken_as_resolved": "0.35 eV"}, "barrier for holes": {"bar": "missed, with an error in a change of 0.25 eV, or 0.09 without one junction with scandium, where predicting no change has 0.17 and the bar is half of that", "least_change_taken_as_resolved": "0.35 eV"}}, "failed": {"barrier for holes, counting one junction with scandium, which was then left out of the family": "an error in a change of 0.25 eV, against a bar of 0.09 and 0.17 for predicting no change"}}, "limits": "The atoms are at rest and the interfaces abrupt. Each layer is taken as coherent and uniform, whether or not it could be grown so. This method's gaps are mostly too small, by up to about 0.3 eV in cubic III–V compounds, 0.5 in cubic II–VI ones and 0.9 in ZnO, so it can close a narrow gap that is really open. On this polar face the layers' polarisation gives them fields. The barriers are the steps at the interfaces, without those. In the first layer, the small cell lines indium up in a chain, which tends to lift and split its top valence levels. That is why the edges are from larger cells. The splitting and the structures that are shown, the superlattice's too, have the chain, and aren't the random alloy's. The random cells' standard errors are only from the scatter between them, and their edges aren't known to have converged with their size. In the first layer, the highest level of some random cells is a tail state with little of Γ's weight, and their band itself lies lower. The line-up is the mean over two cuts of the alloy's cell, of which the first is shown. The check against measurements was made without the larger cells, so it doesn't test that step.", "definition": "A barrier is the step in energy that a carrier meets in passing from the first layer into the second, as the mean of the superlattice's two interfaces. For electrons it is the second layer's conduction edge less the first's, and for holes the first layer's valence edge less the second's.", "barriers_eV": {"HSE06": {"electrons": -0.016, "holes": -0.302}, "HSE06 with spin–orbit coupling": {"electrons": -0.016, "holes": -0.301}}, "alignment_as_calculated": "of type I, with both carriers in the second layer, though its smaller barrier is near enough to zero for the method's error to change the type", "fields_along_0001_in_the_superlattices_layers_MV_per_cm": [0.7, -0.2], "first_layer": {"material": "In0.25Al0.625Ga0.125N", "cell": "one special quasirandom structure of 32 atoms, and 6 random cells of 256 for its edges", "unstrained_a_by_Vegards_law_A": 3.222, "mean_strain_in_plane_percent": 0.19, "strain_along_growth_axis_percent": 0.3, "mean_tensile_stress_in_plane_GPa": 1.3, "mean_bond_lengths_A": {"Al–N": 1.918, "Ga–N": 1.963, "In–N": 2.109}, "band_gap_eV": {"HSE06": 3.352, "HSE06 with spin–orbit coupling": 3.352}, "standard_errors_of_the_random_cells_mean_eV": {"valence_edge": 0.016, "conduction_edge": 0.005, "gap": 0.02}, "small_cells_HSE06_valleys_above_its_own_conduction_edge_eV": {"Γ": [0.0], "U": [1.99, 2.07, 2.01], "K": [2.61], "M": [2.86, 2.88, 2.82]}, "small_cells_r2SCAN_splitting_of_top_two_valence_bands_by_strain_and_its_low_symmetry_eV": 0.032, "small_cells_own_highest_level_above_the_valence_edge_eV": 0.081, "structure_before_relaxing": {"cell_A": [[6.456, 0.0, 0.0], [-3.228, 5.591, 0.0], [0.0, 0.0, 10.352]], "symbols": ["In", "N", "Al", "N", "Al", "N", "Al", "N", "Al", "N", "In", "N", "Ga", "N", "Al", "N", "In", "N", "Al", "N", "Al", "N", "Al", "N", "Al", "N", "Ga", "N", "In", "N", "Al", "N"], "positions_A": [[0.0, 1.864, 1.294], [0.0, 1.864, 3.235], [1.614, 0.932, 3.882], [1.614, 0.932, 0.647], [0.0, 1.864, 6.47], [0.0, 1.864, 8.411], [1.614, 0.932, 9.058], [1.614, 0.932, 5.823], [-1.614, 4.659, 1.294], [-1.614, 4.659, 3.235], [0.0, 3.727, 3.882], [0.0, 3.727, 0.647], [-1.614, 4.659, 6.47], [-1.614, 4.659, 8.411], [0.0, 3.727, 9.058], [0.0, 3.727, 5.823], [3.228, 1.864, 1.294], [3.228, 1.864, 3.235], [4.842, 0.932, 3.882], [4.842, 0.932, 0.647], [3.228, 1.864, 6.47], [3.228, 1.864, 8.411], [4.842, 0.932, 9.058], [4.842, 0.932, 5.823], [1.614, 4.659, 1.294], [1.614, 4.659, 3.235], [3.228, 3.727, 3.882], [3.228, 3.727, 0.647], [1.614, 4.659, 6.47], [1.614, 4.659, 8.411], [3.228, 3.727, 9.058], [3.228, 3.727, 5.823]]}, "structure_after_relaxing": {"cell_A": [[6.456, 0.0, 0.0], [-3.228, 5.591, 0.0], [0.0, 0.0, 10.395]], "symbols": ["In", "N", "Al", "N", "Al", "N", "Al", "N", "Al", "N", "In", "N", "Ga", "N", "Al", "N", "In", "N", "Al", "N", "Al", "N", "Al", "N", "Al", "N", "Ga", "N", "In", "N", "Al", "N"], "positions_A": [[0.012, 1.833, 1.268], [0.01, 1.716, 3.397], [1.601, 0.917, 3.973], [1.626, 0.786, 0.46], [-0.015, 1.85, 6.531], [-0.008, 1.858, 8.464], [1.617, 0.917, 8.998], [1.612, 0.956, 5.908], [-1.631, 4.688, 1.213], [-1.709, 4.793, 3.135], [-0.014, 3.764, 3.873], [-0.008, 3.863, 0.631], [-1.625, 4.645, 6.547], [-1.626, 4.641, 8.501], [-0.014, 3.731, 9.101], [-0.097, 3.63, 5.988], [3.214, 1.85, 1.304], [3.219, 1.815, 3.445], [4.856, 0.937, 3.945], [4.829, 0.805, 0.507], [3.246, 1.866, 6.478], [3.231, 1.873, 8.425], [4.833, 0.925, 9.051], [4.848, 1.059, 5.846], [1.63, 4.686, 1.208], [1.71, 4.78, 3.156], [3.245, 3.762, 3.861], [3.235, 3.852, 0.606], [1.64, 4.653, 6.537], [1.614, 4.639, 8.646], [3.234, 3.727, 9.103], [3.335, 3.639, 5.815]]}}, "second_layer": {"material": "GaN", "cell": "four atoms", "unstrained_a_by_Vegards_law_A": 3.182, "mean_strain_in_plane_percent": 1.45, "strain_along_growth_axis_percent": -0.68, "mean_tensile_stress_in_plane_GPa": 6.2, "mean_bond_lengths_A": {"Ga–N": 1.961}, "band_gap_eV": {"HSE06": 3.035, "HSE06 with spin–orbit coupling": 3.036}, "HSE06_valleys_above_conduction_edge_eV": {"Γ": [0.0], "U": [2.31, 2.31, 2.31], "M": [3.06, 3.06, 3.06], "K": [3.4]}, "r2SCAN_splitting_of_top_two_valence_bands_eV": 0.08, "structure_before_relaxing": {"cell_A": [[3.228, 0.0, 0.0], [-1.614, 2.796, 0.0], [0.0, 0.0, 5.137]], "symbols": ["Ga", "N", "Ga", "N"], "positions_A": [[0.0, 1.864, 1.284], [0.0, 1.864, 3.21], [1.614, 0.932, 3.852], [1.614, 0.932, 0.642]]}, "structure_after_relaxing": {"cell_A": [[3.228, 0.0, 0.0], [-1.614, 2.796, 0.0], [0.0, 0.0, 5.146]], "symbols": ["Ga", "N", "Ga", "N"], "positions_A": [[0.0, 1.864, 1.273], [0.0, 1.864, 3.229], [1.614, 0.932, 3.846], [1.614, 0.932, 0.657]]}}, "superlattice_before_relaxing": {"cell_A": [[6.456, 0.0, 0.0], [-3.228, 5.591, 0.0], [0.0, 0.0, 31.029]], "symbols": ["In", "N", "Al", "N", "Al", "N", "Al", "N", "Al", "N", "In", "N", "Ga", "N", "Al", "N", "In", "N", "Al", "N", "Al", "N", "Al", "N", "Al", "N", "Ga", "N", "In", "N", "Al", "N", "In", "N", "Al", "N", "Al", "N", "In", "N", "In", "N", "Al", "N", "Al", "N", "Ga", "N", "Ga", "N", "Ga", "N", "Ga", "N", "Ga", "N", "Ga", "N", "Ga", "N", "Ga", "N", "Ga", "N", "Ga", "N", "Ga", "N", "Ga", "N", "Ga", "N", "Ga", "N", "Ga", "N", "Ga", "N", "Ga", "N", "Ga", "N", "Ga", "N", "Ga", "N", "Ga", "N", "Ga", "N", "Ga", "N", "Ga", "N", "Ga", "N"], "positions_A": [[0.012, 1.833, 1.268], [0.01, 1.716, 3.397], [1.601, 0.917, 3.973], [1.626, 0.786, 0.46], [-0.015, 1.85, 6.531], [-0.008, 1.858, 8.464], [1.617, 0.917, 8.998], [1.612, 0.956, 5.908], [-1.631, 4.688, 1.213], [-1.709, 4.793, 3.135], [-0.014, 3.764, 3.873], [-0.008, 3.863, 0.631], [-1.625, 4.645, 6.547], [-1.626, 4.641, 8.501], [-0.014, 3.731, 9.101], [-0.097, 3.63, 5.988], [3.214, 1.85, 1.304], [3.219, 1.815, 3.445], [4.856, 0.937, 3.945], [4.829, 0.805, 0.507], [3.246, 1.866, 6.478], [3.231, 1.873, 8.425], [4.833, 0.925, 9.051], [4.848, 1.059, 5.846], [1.63, 4.686, 1.208], [1.71, 4.78, 3.156], [3.245, 3.762, 3.861], [3.235, 3.852, 0.606], [1.64, 4.653, 6.537], [1.614, 4.639, 8.646], [3.234, 3.727, 9.103], [3.335, 3.639, 5.815], [0.012, 1.833, 11.663], [0.01, 1.716, 13.791], [1.601, 0.917, 14.368], [1.626, 0.786, 10.854], [-1.631, 4.688, 11.607], [-1.709, 4.793, 13.529], [-0.014, 3.764, 14.267], [-0.008, 3.863, 11.026], [3.214, 1.85, 11.699], [3.219, 1.815, 13.84], [4.856, 0.937, 14.339], [4.829, 0.805, 10.902], [1.63, 4.686, 11.602], [1.71, 4.78, 13.551], [3.245, 3.762, 14.256], [3.235, 3.852, 11.0], [-0.0, 1.864, 16.865], [0.0, 1.864, 18.821], [1.614, 0.932, 19.438], [1.614, 0.932, 16.249], [-0.0, 1.864, 22.011], [0.0, 1.864, 23.967], [1.614, 0.932, 24.584], [1.614, 0.932, 21.394], [-0.0, 1.864, 27.156], [0.0, 1.864, 29.113], [1.614, 0.932, 29.729], [1.614, 0.932, 26.54], [-1.614, 4.659, 16.865], [-1.614, 4.659, 18.821], [-0.0, 3.727, 19.438], [-0.0, 3.727, 16.249], [-1.614, 4.659, 22.011], [-1.614, 4.659, 23.967], [-0.0, 3.727, 24.584], [-0.0, 3.727, 21.394], [-1.614, 4.659, 27.156], [-1.614, 4.659, 29.113], [-0.0, 3.727, 29.729], [-0.0, 3.727, 26.54], [3.228, 1.864, 16.865], [3.228, 1.864, 18.821], [4.842, 0.932, 19.438], [4.842, 0.932, 16.249], [3.228, 1.864, 22.011], [3.228, 1.864, 23.967], [4.842, 0.932, 24.584], [4.842, 0.932, 21.394], [3.228, 1.864, 27.156], [3.228, 1.864, 29.113], [4.842, 0.932, 29.729], [4.842, 0.932, 26.54], [1.614, 4.659, 16.865], [1.614, 4.659, 18.821], [3.228, 3.727, 19.438], [3.228, 3.727, 16.249], [1.614, 4.659, 22.011], [1.614, 4.659, 23.967], [3.228, 3.727, 24.584], [3.228, 3.727, 21.394], [1.614, 4.659, 27.156], [1.614, 4.659, 29.113], [3.228, 3.727, 29.729], [3.228, 3.727, 26.54]]}, "superlattice_after_relaxing": {"cell_A": [[6.456, 0.0, 0.0], [-3.228, 5.591, 0.0], [0.0, 0.0, 31.029]], "symbols": ["In", "N", "Al", "N", "Al", "N", "Al", "N", "Al", "N", "In", "N", "Ga", "N", "Al", "N", "In", "N", "Al", "N", "Al", "N", "Al", "N", "Al", "N", "Ga", "N", "In", "N", "Al", "N", "In", "N", "Al", "N", "Al", "N", "In", "N", "In", "N", "Al", "N", "Al", "N", "Ga", "N", "Ga", "N", "Ga", "N", "Ga", "N", "Ga", "N", "Ga", "N", "Ga", "N", "Ga", "N", "Ga", "N", "Ga", "N", "Ga", "N", "Ga", "N", "Ga", "N", "Ga", "N", "Ga", "N", "Ga", "N", "Ga", "N", "Ga", "N", "Ga", "N", "Ga", "N", "Ga", "N", "Ga", "N", "Ga", "N", "Ga", "N", "Ga", "N"], "positions_A": [[0.007, 1.835, 1.291], [0.01, 1.713, 3.42], [1.602, 0.917, 3.993], [1.625, 0.778, 0.534], [-0.013, 1.85, 6.545], [-0.008, 1.86, 8.47], [1.616, 0.92, 9.008], [1.613, 0.957, 5.922], [-1.63, 4.683, 1.259], [-1.709, 4.787, 3.17], [-0.014, 3.758, 3.899], [0.004, 3.875, 0.693], [-1.624, 4.647, 6.561], [-1.627, 4.646, 8.508], [-0.016, 3.733, 9.1], [-0.096, 3.63, 6.009], [3.225, 1.853, 1.319], [3.222, 1.811, 3.464], [4.857, 0.939, 3.971], [4.835, 0.778, 0.549], [3.245, 1.866, 6.493], [3.229, 1.876, 8.431], [4.832, 0.929, 9.051], [4.848, 1.062, 5.866], [1.634, 4.681, 1.274], [1.713, 4.778, 3.203], [3.249, 3.755, 3.891], [3.228, 3.866, 0.653], [1.642, 4.655, 6.547], [1.613, 4.642, 8.651], [3.234, 3.73, 9.102], [3.337, 3.638, 5.836], [0.006, 1.843, 11.658], [0.001, 1.729, 13.787], [1.6, 0.916, 14.321], [1.625, 0.793, 10.861], [-1.633, 4.688, 11.599], [-1.711, 4.784, 13.515], [-0.0, 3.781, 14.265], [-0.012, 3.867, 11.013], [3.217, 1.862, 11.695], [3.225, 1.829, 13.837], [4.854, 0.913, 14.311], [4.826, 0.813, 10.895], [1.627, 4.688, 11.577], [1.709, 4.779, 13.505], [3.225, 3.782, 14.254], [3.235, 3.856, 10.988], [-0.002, 1.835, 16.869], [-0.001, 1.849, 18.824], [1.617, 0.935, 19.441], [1.612, 0.908, 16.216], [-0.0, 1.862, 21.999], [0.0, 1.861, 23.951], [1.613, 0.932, 24.569], [1.617, 0.933, 21.391], [-0.0, 1.873, 27.14], [0.0, 1.884, 29.102], [1.619, 0.916, 29.656], [1.613, 0.933, 26.527], [-1.628, 4.663, 16.907], [-1.624, 4.661, 18.849], [-0.001, 3.72, 19.428], [-0.001, 3.73, 16.39], [-1.613, 4.658, 21.996], [-1.613, 4.661, 23.95], [0.0, 3.726, 24.557], [-0.0, 3.724, 21.384], [-1.612, 4.65, 27.118], [-1.611, 4.645, 29.063], [0.002, 3.756, 29.729], [0.001, 3.726, 26.506], [3.228, 1.857, 16.825], [3.228, 1.862, 18.796], [4.838, 0.934, 19.442], [4.842, 0.907, 16.21], [3.228, 1.861, 22.011], [3.228, 1.861, 23.96], [4.844, 0.931, 24.568], [4.839, 0.933, 21.392], [3.23, 1.872, 27.133], [3.231, 1.882, 29.091], [4.84, 0.916, 29.665], [4.844, 0.933, 26.525], [1.626, 4.663, 16.907], [1.622, 4.661, 18.848], [3.227, 3.718, 19.448], [3.227, 3.743, 16.229], [1.612, 4.658, 21.996], [1.614, 4.66, 23.949], [3.228, 3.727, 24.558], [3.228, 3.721, 21.397], [1.613, 4.651, 27.118], [1.613, 4.648, 29.064], [3.228, 3.751, 29.713], [3.228, 3.728, 26.507]]}, "run_times": ["r²SCAN+rVV10 relaxation of the 32-atom cell in our DFT code (32 atoms): 11 s on 16 vCPUs (AMD EPYC).", "HSE06 levels of the 32-atom cell in our DFT code (32 atoms): 88 s on 16 vCPUs (Intel Xeon).", "r²SCAN+rVV10 relaxation of a random cell of 256 atoms in our DFT code, 6 runs (256 atoms): 129 to 543 s each on 32 vCPUs (AMD EPYC, Intel Xeon).", "HSE06 levels of a random cell of 256 atoms in our DFT code, 6 runs (256 atoms): 95 to 308 s each on 32 vCPUs (AMD EPYC, Intel Xeon)."]}